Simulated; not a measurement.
{"formula": "PdAg4", "space_group": "C2/m", "property": "electric field gradients and quadrupole couplings", "method": {"name": "r²SCAN", "program": "dft", "known_error": "In our tests on 74 crystals, 83 quadrupole couplings of various elements lay typically 10% from the measured ones, and within 25% four times in five, though small ones can be far off."}, "caution": "Some of these results are doubtful; see the notes after them.", "values": {"sites": null}, "structure": {"cell": {"a": 7.704, "b": 4.701, "c": 5.144, "beta": 115.22}, "sites": [["Pd", "2a", 0, 0, 0], ["Ag", "4i", 0.1996, 0, 0.6002], ["Ag", "4i", 0.3988, 0, 0.1968]], "relaxed_in": "r²SCAN", "starting_structure": "a calculated one from the Alexandria database"}, "ground_state": {"method": "r²SCAN", "program": "dft", "energy_above_hull_meV_per_atom": 36, "magnetic_order": "none"}, "notes_on_the_results": {"notes": ["The gradients are for atoms at rest. Vzz is the tensor's principal value of largest size, in 10²¹ V/m², and η its asymmetry. C_Q is the size of eQVzz/h, for ¹⁰⁵Pd, which has spin 5/2 and Q = +660 mb (Stone, IAEA, INDC(NDS)-0833, 2021). A site's number counts its element's sites in the structure's order. None is given as a value, since a gradient at Pd didn't settle.", "The gradient at Pd didn't settle, since its Vzz of about −0.36 changes by 0.14 on a coarser mesh of k-points.", "Vzz at other sites: Ag1 −1.53, Ag2 +1.57.", "At another element's site that isn't called unsure, a coarser mesh of k-points may change the gradient by up to a quarter, or by 0.04 × 10²¹ V/m² where it is small.", "The remaining notes are on the crystal's structure and ground state.", "Another structure of this formula, one built by analogy in space group P4_2/m, lies 32 meV per atom below the crystal."]}, "run_times": {"this_property": ["r²SCAN single point with electric field gradients, 2 runs (5 atoms): 13 s (2,352 k-points) and 26 s (4,608 k-points) on 16 vCPUs (AMD EPYC)."]}}